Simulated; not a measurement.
{"formula": "LaNiRhSbP", "space_group": "P4/nmm", "property": "plasma frequency and Fermi velocity", "method": {"name": "r²SCAN", "program": "The DFT code and BoltzTraP2 26.3.1", "known_error": "In our tests on 28 metals, its plasma frequencies missed the measured ones by 13% in the median and were mostly too high, most of all in the magnets Fe and FeSn, at 1.7 and 2.6 times the measured."}, "notes": ["BoltzTraP2 interpolated the bands from 276 irreducible k-points. The sums over the Fermi surface are at 300 K, without spin–orbit coupling. The plasma frequency is Drude's, unscreened. All electrons are taken to have one mean free path λ, which isn't calculated. Correlations that make electrons heavier are left out."], "values": {"plasma_frequency_eV": 4.1, "rms_fermi_velocity_1e5_m_per_s": 5.53, "resistivity_times_mean_free_path_1e-16_ohm_m2": 16.6, "lowest_plasma_frequency_eV": 2.1, "highest_plasma_frequency_eV": 4.79, "resistivity_times_mean_free_path_along_best_axis_1e-16_ohm_m2": 12.2, "resistivity_times_mean_free_path_along_worst_axis_1e-16_ohm_m2": 58.7}, "structure": {"origin_choice": 2, "cell": {"a": 4.364, "c": 9.882}, "sites": [["La", "2c", 0.25, 0.25, 0.2675], ["Ni", "2a", 0.75, 0.25, 0], ["Rh", "2c", 0.25, 0.25, 0.5947], ["Sb", "2c", 0.25, 0.25, 0.8681], ["P", "2b", 0.75, 0.25, 0.5]], "relaxed_in": "r²SCAN", "starting_structure": "a calculated one from the Open Quantum Materials Database"}, "ground_state": {"method": "r²SCAN", "program": "dft", "energy_above_hull_meV_per_atom": 23, "magnetic_order": "none"}, "notes_on_the_results": {"notes": ["The plasma frequency is 4.79 eV in the ab plane and 2.10 along c, with a root mean square of 4.10. On their own k-mesh, these sums have 0.40 states per eV and atom at the Fermi level.", "The resistivity times λ is 12.2 × 10⁻¹⁶ Ω m² in the ab plane and 58.7 along c, with a harmonic mean of 16.6."]}, "run_times": {"this_property": ["r²SCAN single point with band energies (10 atoms, 256 k-points, bands at 50 k-points): 18 s on 4 vCPUs (AMD EPYC).", "r²SCAN single point with band energies, 4 runs (10 atoms, 256 k-points): from 10 s (bands at 126 k-points) to 16 s (bands at 320 k-points) on 16 vCPUs (AMD EPYC), summing to 52 s.", "BoltzTraP2, band interpolation and Boltzmann transport, 3 runs (10 atoms, 6 bands): from 2 s (50 irreducible k-points) to 5 s (276 irreducible k-points) on 4 vCPUs (AMD EPYC), summing to 10 s.", "Together these used 16 vCPU-minutes."]}}